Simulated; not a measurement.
{"formula": "Cu3MgMn4O12", "space_group": "Im-3", "property": "magnetic ordering temperature, exchange couplings and magnons", "method": {"name": "r²SCAN linear response, with a classical Monte Carlo", "program": "The DFT code and UppASD 6.0.2"}, "notes": ["The spins are turned slightly, with all the electrons free to relax, and the energy is mapped on E = −Σ J e·e over pairs of unit vectors, so a positive J favours parallel spins.", "In a ferrimagnet the Curie–Weiss temperature describes only the susceptibility far above the transition, and says little about the transition itself.", "The magnons are from linear spin-wave theory without anisotropy.", "The response leaves out the U with which the crystal was relaxed.", "The Curie–Weiss temperature is much rougher than an ordering temperature, and can have the wrong sign where couplings compete.", "A coupling's neighbours are the number of such pairs that an atom of its first site has, on average.", "The remaining notes are on the crystal's structure and ground state.", "In our tests on ten oxides and oxychlorides of divalent Cu, the gap in r²SCAN with a U missed measured ones by 0.4 eV on average, and was from 1.0 too narrow to 0.4 too wide.", "r²SCAN+U can choose the wrong magnetic order, or give one to a crystal that really has none.", "Where Cu is beyond divalent, the gap and the moments can be false: r²SCAN with a U gave both to LaCuO₃, whose films are paramagnetic metals (Wang et al., arXiv:2504.07369, 2025)."], "caution": "Some of these results are doubtful; see the notes after them.", "structure": {"cell": {"a": 7.165}, "sites": [["Cu", "6b", 0, 0.5, 0.5], ["Mg", "2a", 0, 0, 0], ["Mn", "8c", 0.25, 0.25, 0.25], ["O", "24g", 0, 0.1799, 0.2982]], "relaxed_in": "r²SCAN+U (U = 3 eV on Cu and 1.7 eV on Mn)", "starting_structure": "a calculated one from the Alexandria database"}, "values": {"curie_temperature_K": 207, "mean_field_temperature_K": 299, "curie_weiss_temperature_K": -271, "model_keeps_the_order": true, "magnon_bandwidth_meV": 262, "spin_wave_stiffness_meV_Å2": 166, "exchange_stiffness_pJ_per_m": 3.2, "mean_spins_with_what_they_induce_μB": {"Cu": 0.82, "Mn": 2.86}, "chief_couplings": [{"pair": "Cu–Mn", "distance_Å": 3.1, "neighbours": 8, "spins": "opposed", "J_meV": -13.0}, {"pair": "Cu–Mn", "distance_Å": 5.94, "neighbours": 8, "spins": "opposed", "J_meV": 0.26}, {"pair": "Cu–Mn", "distance_Å": 5.94, "neighbours": 8, "spins": "opposed", "J_meV": -0.25}, {"pair": "Cu–Mn", "distance_Å": 5.94, "neighbours": 8, "spins": "opposed", "J_meV": -0.1}, {"pair": "Cu–Cu", "distance_Å": 3.58, "neighbours": 4, "spins": "parallel", "J_meV": 0.0}, {"pair": "Cu–Cu", "distance_Å": 7.17, "neighbours": 2, "spins": "parallel", "J_meV": 1.2}, {"pair": "Cu–Cu", "distance_Å": 7.17, "neighbours": 4, "spins": "parallel", "J_meV": 0.0}, {"pair": "Mn–Mn", "distance_Å": 3.58, "neighbours": 6, "spins": "parallel", "J_meV": -4.0}, {"pair": "Mn–Mn", "distance_Å": 5.07, "neighbours": 6, "spins": "parallel", "J_meV": -1.0}, {"pair": "Mn–Mn", "distance_Å": 5.07, "neighbours": 6, "spins": "parallel", "J_meV": -0.5}]}, "ground_state": {"method": "r²SCAN+U", "program": "dft", "energy_above_hull_meV_per_atom": 63, "magnetic_order": "ferrimagnetic"}, "notes_on_the_results": {"notes": ["In this calculation it is an insulator, with a gap of 0.46 eV. That is judged on a k-mesh, between whose points so narrow a gap may close.", "All of one atom's couplings add up to: Cu +105, Mn +48.3 meV. In such a sum each counts as positive where it favours this order. The model fades them out between 7 and 14 Å, and each sum is of the faded ones, though the chief couplings are given whole. In the model, parallel spins lie 89 meV per spin above this order, with the structure held.", "In the model this order is stable against every small turn, so no spiral, canting or other order lies lower.", "The response is on a k-mesh of 216 points, with a smearing of 0.05 eV.", "With the same couplings, quantum spins that all had one S would have mean-field and Curie–Weiss temperatures (S + 1)/S times as large as these classical ones. But the model's moments differ in size, and if the real spins do too, no such factor holds.", "For Cr, Mn, Fe and Ni, r²SCAN's couplings are usually too strong (judging by Alaei et al., arXiv:2504.15764). Classical spins order too low, which partly hides that in the temperature.", "On Cu, r²SCAN's magnons are probably too high, as Sr₂CuO₂Cl₂'s are by nearly half."]}, "run_times": {"this_property": ["r²SCAN single point (20 atoms, 5×5×5 k-mesh, spin-polarised, light settings): 34 s on 4 vCPUs (Intel Xeon).", "r²SCAN single point with exchange couplings (20 atoms, 6×6×6 k-mesh, spin-polarised): 2.0 min on 16 vCPUs (Intel Xeon).", "UppASD, classical Heisenberg Monte Carlo temperature scan with the model's ground state and spin waves (7 spins and 1,619 couplings per cell, supercells of some thousands of spins): 3.0 min on 2 vCPUs (AMD EPYC).", "Together these used 40 vCPU-minutes."]}}